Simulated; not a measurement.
{"formula": "ZrPd5As", "space_group": "P4/mmm", "property": "plasma frequency and Fermi velocity", "method": {"name": "r²SCAN", "program": "The DFT code and BoltzTraP2 26.3.1", "known_error": "In our tests on 28 metals, its plasma frequencies missed the measured ones by 13% in the median and were mostly too high, most of all in the magnets Fe and FeSn, at 1.7 and 2.6 times the measured."}, "notes": ["BoltzTraP2 interpolated the bands from 405 irreducible k-points. The sums over the Fermi surface are at 300 K, without spin–orbit coupling. The plasma frequency is Drude's, unscreened. All electrons are taken to have one mean free path λ, which isn't calculated. Correlations that make electrons heavier are left out."], "structure": {"cell": {"a": 4.03, "c": 7.048}, "sites": [["Zr", "1a", 0, 0, 0], ["Pd", "1c", 0.5, 0.5, 0], ["Pd", "4i", 0, 0.5, 0.2822], ["As", "1d", 0.5, 0.5, 0.5]], "relaxed_in": "r²SCAN", "starting_structure": "a calculated one from the Alexandria database"}, "values": {"plasma_frequency_eV": 2.8, "rms_fermi_velocity_1e5_m_per_s": 3.64, "resistivity_times_mean_free_path_1e-16_ohm_m2": 25.4, "lowest_plasma_frequency_eV": 2.75, "highest_plasma_frequency_eV": 2.82, "resistivity_times_mean_free_path_along_best_axis_1e-16_ohm_m2": 22.6, "resistivity_times_mean_free_path_along_worst_axis_1e-16_ohm_m2": 33.9}, "ground_state": {"method": "r²SCAN", "program": "dft", "energy_above_hull_meV_per_atom": 0, "magnetic_order": "none"}, "notes_on_the_results": {"notes": ["The plasma frequency is 2.82 eV in the ab plane and 2.75 along c, with a root mean square of 2.80. On their own k-mesh, these sums have 0.37 states per eV and atom at the Fermi level.", "The resistivity times λ is 22.6 × 10⁻¹⁶ Ω m² in the ab plane and 33.9 along c, with a harmonic mean of 25.4."]}, "run_times": {"this_property": ["r²SCAN single point with band energies, 2 runs (7 atoms, 384 k-points): 14 s (bands at 75 k-points) and 17 s (bands at 175 k-points) on 4 vCPUs (AMD EPYC).", "r²SCAN single point with band energies, 3 runs (7 atoms, 384 k-points): from 9 s (bands at 405 k-points) to 12 s (bands at 320 k-points) on 16 vCPUs (AMD EPYC), summing to 32 s.", "BoltzTraP2, band interpolation and Boltzmann transport, 3 runs (7 atoms): from 5 s (3 bands, 75 irreducible k-points) to 6 s (4 bands, 405 irreducible k-points) on 4 vCPUs (AMD EPYC), summing to 17 s.", "Together these used 12 vCPU-minutes."]}}